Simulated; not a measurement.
{"formula": "Sr3SiO5", "space_group": "P4/ncc", "property": "surface energy and band edges", "of": {"face": "(0 0 1)", "termination": "half a plane of Sr, with O at 0.32 Å beneath it as cut"}, "method": {"name": "r²SCAN on a slab, with HSE06 for the band edges that are marked so", "program": "dft", "known_error": "In our tests on ten faces, ionisation energies were on average 0.4 eV off in HSE06 and 0.8 in r²SCAN, and up to 1.1 and 1.7 too low (MgO), and seven faces' affinities 0.3 and 0.4 eV off on average, and up to 0.9 and 1.2; the surface energy is untested."}, "notes": ["The cut leaves half of one plane on each side, and a face that ends in a whole plane can have very different values.", "The cut breaks 37.2 Sr–O (2.50 to 3.02 Å) bonds per nm², for the two new faces together.", "The slab is bare and stoichiometric. A learned potential (PET-OMat) chose its cut and starting positions, from which r²SCAN relaxed it, with its middle held. A reconstruction may have been missed.", "The remaining notes are on the crystal's structure and ground state.", "The gap in r²SCAN is typically 20 to 30% too narrow, by our tests."], "caution": "The crystal's structure or ground state is in some doubt; see the notes after the results.", "values": {"surface_energy_J_per_m2": 1.49, "ionisation_energy_eV": 2.15, "electron_affinity_eV": -2.5, "ionisation_energy_hse06_eV": 2.82, "electron_affinity_hse06_eV": -2.74, "tensile_surface_stress_averaged_over_directions_N_per_m": -0.4, "outer_atoms_move_out_from_slab_middle_A": {"Sr": -0.32}}, "structure": {"origin_choice": 2, "cell": {"a": 6.956, "c": 10.788}, "sites": [["Sr", "4c", 0.25, 0.25, 0.0088], ["Sr", "8f", 0.0614, 0.9386, 0.25], ["Si", "4b", 0.75, 0.25, 0], ["O", "4c", 0.25, 0.25, 0.2798], ["O", "16g", 0.0911, 0.6521, 0.4079]], "relaxed_in": "r²SCAN", "starting_structure": "a measured one from the Crystallography Open Database", "slab": {"atoms": 72, "thickness_A": 21.6, "surface_cell": {"a": 6.96, "b": 6.96, "gamma": 90.0}}}, "ground_state": {"method": "r²SCAN", "program": "dft", "energy_above_hull_meV_per_atom": 6, "magnetic_order": "none"}, "notes_on_the_results": {"notes": ["The slab's lowest empty level lies 3.1 eV below the crystal's conduction band. It isn't counted as a state of the face, since it is bound by under 0.7 eV, if at all, and so probably spreads into the vacuum.", "The remaining notes are on the crystal's structure and ground state.", "Learned potentials relaxed some other structures of this formula and put them higher, and DFT didn't calculate them, so one may still be lower."]}, "run_times": {"this_property": ["The learned potential PET-OMat, first guess at the structure, which DFT may not use (36 atoms): 7 s on 4 vCPUs (AMD EPYC).", "The learned potential PET-OMat, screening and relaxations of candidate slabs, 4 runs: from 78 s (at most 128 atoms, 1 face) to 11 min (at most 200 atoms, 6 faces) on 16 vCPUs (Intel Xeon), summing to 22 min.", "r²SCAN relaxation in a fixed cell, 6 runs (cell with vacuum): from 95 s (36 atoms, 9 k-points, 7 steps) to 9.4 min (108 atoms, 6 k-points, 8 steps) on 16 vCPUs (AMD EPYC), summing to 31 min.", "r²SCAN single point, 7 runs (cell with vacuum): from 23 s (72 atoms, 2 k-points) to 2.0 min (108 atoms, 6 k-points) on 16 vCPUs (AMD EPYC), summing to 5.7 min.", "r²SCAN single point, 5 runs (36 atoms): from 11 s (3×3×3 k-mesh) to 50 s (9 k-points, cell with vacuum) on 4 vCPUs (AMD EPYC), summing to 2.2 min.", "r²SCAN single point with band energies, 3 runs (cell with vacuum): from 2.5 min (72 atoms, 9 k-points, bands at 16 k-points) to 5.5 min (108 atoms, 6 k-points, bands at 17 k-points) on 16 vCPUs (AMD EPYC), summing to 11 min.", "r²SCAN single point with band energies (36 atoms, 18 k-points, bands at 1 k-point): 15 s on 4 vCPUs (AMD EPYC).", "HSE06 single point with band energies (36 atoms, 18 k-points, bands at 1 k-point): 72 s on 16 vCPUs (AMD EPYC).", "HSE06 single point, 3 runs (cell with vacuum): from 4.7 min (36 atoms, 4 k-points) to 26 min (72 atoms, 4 k-points) on 16 vCPUs (AMD EPYC), summing to 56 min.", "Together these used 34 vCPU-hours.", "These runs were for 3 cuts of its faces together."]}}